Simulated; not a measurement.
{"formula": "Sc6Te3SeS2", "space_group": "C2/m", "property": "plasma frequency and Fermi velocity", "method": {"name": "r²SCAN", "program": "The DFT code and BoltzTraP2 26.3.1", "known_error": "In our tests on 28 metals, its plasma frequencies missed the measured ones by 13% in the median and were mostly too high, most of all in the magnets Fe and FeSn, at 1.7 and 2.6 times the measured."}, "notes": ["BoltzTraP2 interpolated the bands from 4906 irreducible k-points. The sums over the Fermi surface are at 300 K, without spin–orbit coupling. The plasma frequency is Drude's, unscreened. All electrons are taken to have one mean free path λ, which isn't calculated. Correlations that make electrons heavier are left out."], "values": {"plasma_frequency_eV": 2.31, "rms_fermi_velocity_1e5_m_per_s": 3.3, "resistivity_times_mean_free_path_1e-16_ohm_m2": 33.7, "lowest_plasma_frequency_eV": 1.05, "highest_plasma_frequency_eV": 2.78, "resistivity_times_mean_free_path_along_best_axis_1e-16_ohm_m2": 24.1, "resistivity_times_mean_free_path_along_worst_axis_1e-16_ohm_m2": 129}, "structure": {"cell": {"a": 6.792, "b": 11.76, "c": 6.929, "beta": 109.02}, "sites": [["Sc", "4i", 0.2149, 0, 0.6999], ["Sc", "8j", 0.2438, 0.3244, 0.7038], ["Te", "2a", 0, 0, 0], ["Te", "4g", 0, 0.3379, 0], ["Se", "2d", 0, 0.5, 0.5], ["S", "4h", 0, 0.1674, 0.5]], "relaxed_in": "r²SCAN", "starting_structure": "a calculated one from the Alexandria database"}, "ground_state": {"method": "r²SCAN", "program": "dft", "energy_above_hull_meV_per_atom": 51, "magnetic_order": "none"}, "notes_on_the_results": {"notes": ["The plasma frequency is 2.78 eV along a, 2.68 along b and 1.05 normal to the ab plane, with a root mean square of 2.31. On their own k-mesh, these sums have 0.41 states per eV and atom at the Fermi level.", "The resistivity times λ is 24.1 × 10⁻¹⁶ Ω m² along a, 25.1 along b and 129 normal to the ab plane, with a harmonic mean of 33.7."]}, "run_times": {"this_property": ["r²SCAN single point with band energies, 11 runs (12 atoms, 192 k-points): from 16 s (bands at 86 k-points) to 76 s (bands at 1,635 k-points) on 16 vCPUs, summing to 8.3 min.", "BoltzTraP2, band interpolation and Boltzmann transport, 4 runs (12 atoms, 6 bands): from 3 s (86 irreducible k-points) to 12 s (1,686 irreducible k-points) on 4 vCPUs (AMD EPYC), summing to 22 s.", "BoltzTraP2, band interpolation and Boltzmann transport (12 atoms, 6 bands, 4,906 irreducible k-points): 52 s on 32 vCPUs (Intel Xeon).", "Together these used 2.7 vCPU-hours."]}}